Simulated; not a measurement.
{"formula": "CaFe4(PO4)4", "space_group": "P-1", "property": "orbital make-up of the electronic states", "method": {"name": "r²SCAN+U (U = 2.5 eV on Fe), with Löwdin's projections of the states", "program": "our DFT code", "known_error": "In our tests on eleven compounds of Cr to Ni, VASP's U, which acts on other orbitals than our DFT code's, gave the d states 1 to 9 points more of the valence edge, in one made the lowest empty state another band's, and moved the d states' centre up by up to 0.4 eV and the anion's p down by up to 0.6 in the five where those were compared, while another choice of orbitals often changes a share by 10 to 60% of itself."}, "notes": ["Our DFT code projects the states on free atoms' orbitals, made orthogonal by Löwdin's method, and our own script averages over energy, so counts and shares are approximate.", "A shell's centre is the mean energy of the middle 80% of its filled states, over all its element's atoms, and its marks are the means around their 10% and 90% points. Its count includes its share of the bonds, so a formally empty shell has one too.", "What a shell has below the lowest energy that is counted, as in the 2s bands of N, O and F, is left out, so its count can be short.", "Energies are from the valence-band top, and states are counted down to −12 eV. A shell may have gaps between its marks, so its centre is a mean and needn't be a level. Weight in a distant band can pull a mark far out, and the centre too.", "The U lowers the filled states of the shell that it acts on and raises the empty ones, so these figures depend on its size.", "The shares of the highest filled and the lowest empty state are means over any states that are degenerate with them. Those within 0.3 eV can differ, since a flatter band nearby can outweigh that state.", "The rest of the states lies in shells that aren't named, such as most elements' outer s, or in no orbital, as between the atoms. Most metals' empty p shells aren't projected on, so their neighbours' counts and shares take in part of that weight.", "The empty d shell of Ca is projected on for the shares, and not for the counts.", "The d shell of Ca is wide enough to take in part of the neighbours' states, so its weight in the filled states can be too high.", "The remaining notes are on the crystal's structure and ground state.", "In our tests on oxides, the gap in r²SCAN with a U missed measured ones by 0.5 eV on average, and was about as often too wide as too narrow.", "r²SCAN+U can choose the wrong magnetic order, or give one to a crystal that really has none."], "caution": "The crystal's structure or ground state is in some doubt; see the notes after the results.", "values": {"filled_shells": {"Fe 3d": {"electrons_per_atom": 5.9, "centre_eV": -5.15, "lower_mark_eV": -8.7, "upper_mark_eV": -1.2}, "P 3p": {"electrons_per_atom": 1.0, "centre_eV": -6.7, "lower_mark_eV": -8.4, "upper_mark_eV": -4.0}, "O 2p": {"electrons_per_atom": 5.1, "centre_eV": -4.49, "lower_mark_eV": -8.2, "upper_mark_eV": -2.1}}, "shares_within_0.3_eV_of_the_valence_band_top_percent": {"Fe 3d": 90, "O 2p": 8, "the rest": 1}, "shares_within_0.3_eV_of_the_conduction_band_bottom_percent": {"Fe 3d": 88, "O 2p": 10, "P 3p": 1, "the rest": 1}, "shares_of_the_highest_filled_state_percent": {"Fe 3d": 90, "O 2p": 9, "the rest": 1}, "shares_of_the_lowest_empty_state_percent": {"Fe 3d": 91, "O 2p": 6, "P 3p": 1, "the rest": 2}}, "structure": {"cell": {"a": 5.399, "b": 7.735, "c": 8.495, "alpha": 81.94, "beta": 91.22, "gamma": 105.05}, "sites": [["Ca", "1a", 0, 0, 0], ["Fe", "2i", 0.1362, 0.7216, 0.5292], ["Fe", "2i", 0.4305, 0.6779, 0.0393], ["P", "2i", 0.1351, 0.3519, 0.7995], ["P", "2i", 0.2948, 0.1411, 0.316], ["O", "2i", -0.0624, 0.5718, 0.3694], ["O", "2i", 0.1116, 0.7257, 0.0971], ["O", "2i", 0.1925, -0.0549, 0.3935], ["O", "2i", 0.2658, 0.1977, 0.8021], ["O", "2i", 0.0803, 0.2414, 0.3155], ["O", "2i", 0.3273, 0.4971, 0.8764], ["O", "2i", 0.4767, 0.7563, 0.5958], ["O", "2i", 0.3569, 0.1388, 0.1405]], "relaxed_in": "r²SCAN+U (U = 2.5 eV on Fe)", "starting_structure": "a calculated one from the Alexandria database"}, "ground_state": {"method": "r²SCAN+U", "program": "our DFT code", "energy_above_hull_meV_per_atom": 71, "magnetic_order": "antiferromagnetic"}, "notes_on_the_results": {"notes": ["The remaining notes are on the crystal's structure and ground state.", "The crystal's relaxation moved far from the starting structure.", "The electrons with a U may settle in several states, and this is the lowest that a search found in this cell."]}, "run_times": {"this_property": ["Our DFT code, r²SCAN+U single point with density of states, 2 runs (50 atoms, 36 k-points, 336-point k-mesh for the density of states, spin-polarised): 11 to 12 min each on 16 vCPUs (AMD EPYC).", "Of these, the runs added for the analysis of the shells (methods run: r²SCAN+U) used 2.8 vCPU-hours.", "Of these, the runs added for the analysis of the band edges (methods run: r²SCAN+U) used 3.1 vCPU-hours.", "A calculation may also rest on runs that weren't added for it."]}}